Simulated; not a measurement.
{"formula": "LaMgAg4Zn2", "space_group": "R-3m", "property": "Bader charges", "method": {"name": "r²SCAN, with Bader's analysis of the density", "program": "our DFT code", "known_error": "In our tests on over 100 crystals, our DFT code's and VASP's mean charges of an element differed by 0.01 e in the median, and by about 0.3 e at most, in perchlorates, where our DFT code's match a calculation with all the electrons."}, "notes": ["Sites are numbered by element in the order of the structure's list, and are given only where an element's atoms differ by 0.05 e or more.", "A Bader charge is not an oxidation state: in a salt it's usually smaller, and in an alloy it also counts how the atoms share the space.", "Our own script averages the atoms' charges, and gives any maximum of the density on a bond between two like atoms of a non-metal or metalloid to those atoms.", "Electrons between the atoms, as in an electride, count as an atom's unless the density has a maximum there."], "values": {"mean_charges_e": {"La": 1.55, "Mg": 1.56, "Ag": -0.8, "Zn": 0.04}, "charges_of_unlike_sites_e": {"Ag1": -0.72, "Ag2": -0.87}, "mean_basin_volumes_Å3": {"La": 23.9, "Mg": 6.0, "Ag": 23.8, "Zn": 16.9}}, "structure": {"cell": {"a": 4.509, "c": 27.033}, "sites": [["La", "3a", 0, 0, 0], ["Mg", "3b", 0, 0, 0.5], ["Ag", "6c", 0, 0, 0.1282], ["Ag", "6c", 0, 0, 0.4017], ["Zn", "6c", 0, 0, 0.2395]], "relaxed_in": "r²SCAN", "starting_structure": "a calculated one from the Alexandria database"}, "ground_state": {"method": "r²SCAN", "program": "our DFT code", "energy_above_hull_meV_per_atom": 99, "magnetic_order": "none"}, "run_times": {"this_property": ["Our DFT code, r²SCAN single point with Bader charges (8 atoms, 722 k-points): 55 s on 4 vCPUs (Intel Xeon)."]}}